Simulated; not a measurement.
{"material": "amorphous SiO₂/largely crystalline HfO₂ with an oxide layer of 75% B and 25% Ba", "family": "dipole layers between amorphous silica and largely crystalline hafnia", "design": {"dopant": "B", "codopant": "Ba", "share": 25}, "added_cations_1e14_per_cm2": {"B": 5.44, "Ba": 1.81}, "method": "Learned potentials made this structure. NEP89 quenched the two films, and PET-MAD relaxed them, and then, with every mass set to 25 u, melted the middle of the stack at 5000 K, held it at 3200 K for 4.5 ps, cooled it to 1400 K in 9 ps and then to 100 K, and relaxed it. r²SCAN at 500 eV (PAW, Γ point, dipole correction) then relaxed it for up to 12 steps, towards 0.12 eV/Å. Atoms tagged 0 stayed where the potentials put them, and those tagged 2 moved as one body. The undoped stacks' and crystalline oxides' values were calculated beforehand in the DFT code, with the same PAW files. A threshold shift is the vacuum step of a blank, which is the same stack with a layer of HfO₂, less this stack's.", "check_against_measurements": "This method missed its check: for six elements, differences between mean shifts were 0.32 V off, where 0.25 was allowed and predicting no change gives 0.44. That supports a large change's direction, and not its size. The other quantities are unchecked. No measured shift was compared for B. No measured shift was compared for Ba.", "limits": "There is no silicon channel, gate metal or fixed charge, and the layer was put at the interface by hand. The potentials have no explicit long-range electrostatics. PET-MAD's energies favour large dipoles more than r²SCAN's do, so it probably exaggerates differences between layers. The slab's free faces can set its gap. The melt's height is fixed by an assumed volume for each oxide, which the added thickness mostly repeats.", "note": "This is one small glass. Its step scatters from glass to glass by 0.6 to 1.2 V, depending on the layer, so only the mean of many is a prediction. A state's shares are as the DFT code divides it among the atoms, and another division would give other shares.", "zero_of_the_shifts": "The blank only adds HfO₂ to HfO₂, which should shift nothing, yet its vacuum step lies 0.26 ± 0.05 V from that of the stack with no layer, for an unknown cause. So the zero of these shifts is unsure by about that much, and those from the blank were mostly more negative than the measured ones.", "threshold_shift_of_all_cells_V": {"mean": -0.662, "standard_error": 0.083, "cells": 128, "mean_from_the_stack_with_no_layer": -0.397}, "r2SCAN": {"vacuum_step_hafnia_less_silica_eV": -0.3, "slab_gap_eV": 3.886, "highest_filled_state_shares": {"O": 0.94, "Si": 0.0, "Hf": 0.03, "Ba": 0.02, "B": 0.01}, "lowest_empty_state_shares": {"O": 0.7, "Si": 0.26, "Hf": 0.01, "Ba": 0.02, "B": 0.01}, "threshold_shift_V": -1.345, "largest_force_left_eV_per_angstrom": 0.087, "dopants": {"B": {"effective_coordination_number": 2.97, "oxygen_bond_angstrom": 1.369, "share_of_its_oxygens_on_Si": 0.07, "share_of_its_oxygens_on_Hf": 0.73}, "Ba": {"effective_coordination_number": 5.01, "oxygen_bond_angstrom": 2.675, "share_of_its_oxygens_on_Si": 0.0, "share_of_its_oxygens_on_Hf": 1.0}}, "Si_O_Si_bridges": 47, "oxygens_on_one_Si": 2, "O_O_bonds": 0}, "structure_from_the_learned_potentials": {"cell_angstrom": [10.5, 10.5, 29.0], "elements": "O Si Si O O Si Si O O Si O O Si O O O O O Si O O O O O O O O O Si O O Si O O O Si Si O O O Si O O O Si O O Si O O Si Si Si O Si O O O O Si O O Si Si Si O Si Si O O O O O O Hf O Hf Hf O O O O Hf Hf O Hf O O O O O O Hf Hf O O Hf Hf O O Hf O O Hf Hf O O O O Hf Hf O O Hf O O Hf O O O O O Hf O O Hf O Hf O Hf O O O O Hf O O O Hf O O O O Hf O O Ba O O O B B B B B O O O O O B O Ba", "tags": "0111010000010110100011110101010100000000111101111010001110010101110110011122112221212211122212112211221222211112112111221212121112222212112211211111111111111111111", "positions_angstrom": [[0.079, 10.281, 7.685], [7.41, 2.627, 11.569], [7.189, 5.567, 10.854], [1.075, 3.553, 9.831], [1.404, 2.57, 7.481], [6.56, 3.382, 9.074], [5.028, 10.358, 7.049], [2.867, 2.865, 5.371], [10.083, 4.404, 7.705], [9.795, 4.608, 6.093], [2.537, 8.238, 8.453], [7.574, 2.479, 9.965], [1.362, 2.436, 5.86], [6.803, 9.234, 10.753], [3.054, 2.525, 11.321], [9.0, 10.304, 5.526], [8.264, 6.807, 10.701], [5.268, 10.115, 8.628], [1.043, 3.939, 8.281], [8.203, 4.44, 5.742], [8.939, 9.07, 9.264], [5.843, 6.303, 11.479], [0.591, 2.1, 11.977], [0.864, 8.9, 10.226], [4.459, 1.349, 6.746], [10.166, 10.047, 12.198], [0.972, 0.906, 5.469], [4.403, 8.147, 10.291], [0.024, 10.211, 6.047], [1.388, 4.666, 12.119], [4.045, 9.175, 6.516], [4.624, 2.985, 11.348], [6.815, 3.069, 7.525], [0.403, 8.743, 5.526], [2.076, 5.134, 7.886], [9.358, 0.05, 8.737], [3.682, 5.298, 8.108], [0.218, 3.483, 5.333], [10.279, 6.094, 5.643], [7.656, 1.917, 5.406], [4.358, 6.619, 10.831], [0.672, 7.377, 12.395], [7.57, 4.28, 11.815], [4.56, 4.285, 12.269], [0.621, 7.326, 6.266], [4.004, 5.538, 9.676], [5.908, 2.152, 12.034], [5.64, 8.91, 9.616], [6.621, 7.816, 8.844], [2.228, 7.192, 6.056], [0.835, 8.958, 11.843], [4.264, 2.882, 6.217], [7.805, 0.562, 6.271], [8.265, 0.832, 7.816], [9.907, 1.05, 11.612], [5.111, 3.079, 9.785], [6.902, 4.951, 9.381], [6.435, 10.212, 6.267], [4.238, 3.925, 7.474], [1.581, 6.222, 11.632], [4.31, 6.599, 7.354], [1.229, 6.396, 10.056], [3.308, 7.849, 7.064], [1.568, 3.208, 11.324], [1.157, 7.743, 9.123], [9.8, 0.942, 10.0], [7.058, 3.302, 5.954], [7.803, 8.181, 9.934], [3.142, 6.598, 11.893], [5.545, 3.432, 5.337], [0.199, 7.421, 7.851], [8.544, 1.701, 12.264], [9.635, 7.338, 19.995], [9.859, 5.758, 17.998], [4.208, 3.784, 22.142], [0.326, 3.787, 23.616], [5.634, 9.246, 19.513], [3.296, 7.019, 18.302], [5.624, 5.539, 21.659], [3.094, 5.534, 21.854], [2.768, 0.283, 23.664], [10.291, 8.617, 17.644], [6.872, 2.033, 23.242], [0.562, 5.747, 19.56], [8.345, 5.534, 21.854], [6.873, 9.032, 23.242], [4.592, 3.783, 19.928], [1.738, 7.593, 19.536], [4.581, 7.13, 19.973], [8.017, 7.282, 23.666], [5.577, 3.787, 23.614], [5.621, 2.037, 21.656], [4.512, 3.69, 17.02], [1.623, 9.032, 23.243], [2.113, 5.38, 18.454], [6.645, 0.359, 18.916], [1.622, 5.533, 23.244], [4.209, 7.284, 22.143], [9.589, 0.16, 20.072], [2.726, 7.319, 16.32], [1.622, 2.033, 23.242], [0.327, 0.287, 23.615], [4.463, 1.835, 17.838], [9.46, 3.784, 22.142], [9.459, 7.286, 22.142], [0.326, 7.288, 23.618], [0.372, 2.038, 21.658], [8.281, 9.262, 16.715], [7.242, 3.733, 19.934], [8.46, 7.339, 17.829], [5.878, 5.345, 19.562], [3.095, 9.033, 21.854], [4.714, 5.561, 17.811], [8.565, 3.982, 18.142], [8.018, 0.283, 23.664], [2.117, 0.06, 16.665], [5.344, 5.068, 13.927], [5.123, 3.612, 15.17], [2.767, 7.281, 23.666], [3.094, 2.036, 21.853], [8.409, 4.242, 16.044], [8.344, 9.034, 21.854], [3.112, 0.455, 18.353], [2.768, 3.783, 23.667], [1.824, 2.276, 18.404], [9.458, 0.285, 22.141], [4.347, 0.434, 20.077], [5.925, 2.152, 19.475], [7.38, 5.669, 18.276], [4.208, 0.285, 22.141], [5.576, 0.288, 23.615], [0.374, 5.538, 21.659], [8.345, 2.035, 21.852], [5.576, 7.287, 23.617], [0.328, 9.054, 19.613], [0.373, 9.037, 21.658], [2.561, 3.506, 16.469], [4.216, 6.437, 14.72], [6.873, 5.533, 23.243], [5.623, 9.037, 21.659], [4.062, 9.08, 18.201], [8.491, 6.631, 15.91], [8.018, 3.783, 23.666], [0.07, 1.858, 19.443], [7.19, 5.445, 14.356], [8.98, 1.983, 18.264], [0.662, 5.49, 15.752], [1.527, 0.146, 19.529], [1.39, 9.98, 14.5], [7.022, 8.029, 18.984], [3.446, 7.47, 15.175], [2.391, 9.352, 13.827], [9.596, 9.474, 16.782], [1.549, 3.112, 17.317], [1.148, 10.33, 15.802], [2.263, 9.428, 12.45], [0.269, 3.466, 17.123], [3.374, 8.595, 14.368], [10.04, 3.85, 19.901], [6.476, 3.181, 17.684], [8.005, 5.423, 15.468], [10.273, 10.454, 16.093], [7.521, 1.236, 16.289]]}, "structure_after_r2SCAN": {"cell_angstrom": [10.5, 10.5, 29.0], "elements": "O Si Si O O Si Si O O Si O O Si O O O O O Si O O O O O O O O O Si O O Si O O O Si Si O O O Si O O O Si O O Si O O Si Si Si O Si O O O O Si O O Si Si Si O Si Si O O O O O O Hf O Hf Hf O O O O Hf Hf O Hf O O O O O O Hf Hf O O Hf Hf O O Hf O O Hf Hf O O O O Hf Hf O O Hf O O Hf O O O O O Hf O O Hf O Hf O Hf O O O O Hf O O O Hf O O O O Hf O O Ba O O O B B B B B O O O O O B O Ba", "tags": "0111010000010110100011110101010100000000111101111010001110010101110110011122112221212211122212112211221222211112112111221212121112222212112211211111111111111111111", "positions_angstrom": [[0.079, 10.281, 7.685], [7.426, 2.651, 11.565], [7.211, 5.582, 10.849], [1.076, 3.554, 9.827], [1.404, 2.57, 7.481], [6.57, 3.4, 9.078], [5.028, 10.358, 7.049], [2.867, 2.865, 5.371], [10.083, 4.404, 7.705], [9.795, 4.608, 6.093], [2.537, 8.238, 8.453], [7.581, 2.49, 9.958], [1.362, 2.436, 5.86], [6.813, 9.243, 10.746], [3.078, 2.591, 11.335], [9.0, 10.304, 5.526], [8.286, 6.821, 10.694], [5.268, 10.115, 8.628], [1.043, 3.939, 8.281], [8.203, 4.44, 5.742], [8.956, 9.069, 9.264], [5.866, 6.334, 11.441], [0.615, 2.101, 11.965], [0.899, 8.918, 10.243], [4.459, 1.349, 6.746], [10.155, 10.057, 12.191], [0.972, 0.906, 5.469], [4.407, 8.152, 10.28], [0.024, 10.211, 6.047], [1.384, 4.688, 12.101], [4.045, 9.175, 6.516], [4.649, 3.043, 11.376], [6.815, 3.069, 7.525], [0.403, 8.743, 5.526], [2.076, 5.134, 7.886], [9.358, 0.05, 8.737], [3.682, 5.298, 8.108], [0.218, 3.483, 5.333], [10.279, 6.094, 5.643], [7.656, 1.917, 5.406], [4.369, 6.623, 10.827], [0.696, 7.406, 12.402], [7.609, 4.302, 11.802], [4.622, 4.336, 12.307], [0.621, 7.326, 6.266], [4.002, 5.543, 9.673], [5.925, 2.18, 12.025], [5.648, 8.914, 9.62], [6.635, 7.835, 8.837], [2.228, 7.192, 6.056], [0.851, 8.99, 11.867], [4.264, 2.882, 6.217], [7.805, 0.562, 6.271], [8.265, 0.832, 7.816], [9.922, 1.061, 11.605], [5.123, 3.124, 9.8], [6.932, 4.967, 9.37], [6.435, 10.212, 6.267], [4.238, 3.925, 7.474], [1.586, 6.244, 11.637], [4.31, 6.599, 7.354], [1.229, 6.412, 10.059], [3.308, 7.849, 7.064], [1.578, 3.23, 11.326], [1.155, 7.759, 9.133], [9.812, 0.946, 9.99], [7.058, 3.302, 5.954], [7.813, 8.188, 9.934], [3.154, 6.609, 11.891], [5.545, 3.432, 5.337], [0.199, 7.421, 7.851], [8.564, 1.726, 12.238], [9.487, 7.62, 20.107], [9.722, 6.04, 18.112], [4.069, 4.074, 22.268], [0.187, 4.077, 23.742], [5.479, 9.529, 19.648], [3.172, 7.306, 18.433], [5.484, 5.829, 21.785], [2.955, 5.824, 21.98], [2.629, 0.573, 23.79], [10.21, 8.852, 17.761], [6.733, 2.323, 23.368], [0.418, 6.036, 19.679], [8.206, 5.824, 21.98], [6.734, 9.322, 23.368], [4.435, 4.069, 20.05], [1.611, 7.876, 19.67], [4.445, 7.426, 20.092], [7.878, 7.572, 23.792], [5.438, 4.077, 23.74], [5.482, 2.327, 21.782], [4.401, 3.975, 17.126], [1.484, 9.322, 23.37], [1.948, 5.692, 18.527], [6.48, 0.652, 19.025], [1.484, 5.823, 23.37], [4.07, 7.574, 22.269], [9.46, 0.442, 20.191], [2.714, 7.545, 16.406], [1.483, 2.323, 23.368], [0.188, 0.577, 23.741], [4.323, 2.125, 17.937], [9.321, 4.074, 22.268], [9.32, 7.576, 22.268], [0.187, 7.578, 23.744], [0.233, 2.328, 21.784], [8.201, 9.518, 16.86], [7.089, 3.998, 20.066], [8.319, 7.613, 17.972], [5.742, 5.623, 19.702], [2.956, 9.323, 21.98], [4.584, 5.837, 17.954], [8.432, 4.255, 18.264], [7.879, 0.573, 23.791], [2.052, 0.35, 16.675], [5.282, 5.218, 13.998], [5.031, 3.818, 15.269], [2.628, 7.571, 23.792], [2.955, 2.326, 21.979], [8.269, 4.528, 16.178], [8.205, 9.324, 21.98], [2.98, 0.735, 18.423], [2.63, 4.073, 23.794], [1.687, 2.546, 18.504], [9.319, 0.575, 22.267], [4.188, 0.726, 20.184], [5.756, 2.438, 19.622], [7.255, 5.955, 18.434], [4.069, 0.575, 22.267], [5.437, 0.578, 23.741], [0.235, 5.828, 21.786], [8.206, 2.325, 21.978], [5.437, 7.577, 23.743], [0.193, 9.329, 19.744], [0.234, 9.327, 21.784], [2.441, 3.8, 16.594], [4.165, 6.59, 14.794], [6.734, 5.823, 23.37], [5.484, 9.327, 21.785], [3.933, 9.361, 18.304], [8.287, 6.911, 16.027], [7.88, 4.073, 23.792], [-0.065, 2.132, 19.558], [7.111, 5.649, 14.404], [8.859, 2.256, 18.365], [0.555, 5.804, 15.934], [1.383, 0.408, 19.576], [1.318, 9.976, 14.59], [6.881, 8.344, 19.104], [3.434, 7.648, 15.261], [2.362, 9.444, 13.905], [9.526, 9.698, 16.883], [1.42, 3.398, 17.43], [1.085, 10.483, 15.854], [2.238, 9.502, 12.517], [0.146, 3.773, 17.246], [3.408, 8.769, 14.434], [9.903, 4.134, 20.012], [6.329, 3.474, 17.82], [7.872, 5.687, 15.573], [10.212, 10.615, 16.135], [7.266, 1.4, 16.525]]}, "run_times": ["melt and quench of 2 cells with the learned potential PET-MAD, 64 runs (163 atoms): 2,264 to 5,945 s each on 4 vCPUs (AMD EPYC, Intel Xeon).", "r²SCAN relaxation, 128 runs (163 atoms): 100 to 1,123 s each on 16 vCPUs (AMD EPYC, Intel Xeon).", "HSE06 single point, 4 runs (163 atoms): 363 to 443 s each on 16 vCPUs (AMD EPYC)."]}